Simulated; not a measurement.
{"material": "amorphous SiO₂/largely crystalline HfO₂ with an oxide layer of 75% U and 25% B", "family": "dipole layers between amorphous silica and largely crystalline hafnia", "design": {"dopant": "U", "codopant": "B", "share": 25}, "added_cations_1e14_per_cm2": {"B": 1.81, "U": 5.44}, "method": "Learned potentials made this structure. NEP89 quenched the two films, and PET-MAD relaxed them, and then, with every mass set to 25 u, melted the middle of the stack at 5000 K, held it at 3200 K for 4.5 ps, cooled it to 1400 K in 9 ps and then to 100 K, and relaxed it. r²SCAN at 500 eV (PAW, Γ point, dipole correction) then relaxed it for up to 12 steps, towards 0.12 eV/Å. Atoms tagged 0 stayed where the potentials put them, and those tagged 2 moved as one body. The undoped stacks' and crystalline oxides' values were calculated beforehand in the DFT code, with the same PAW files. A threshold shift is the vacuum step of a blank, which is the same stack with a layer of HfO₂, less this stack's.", "check_against_measurements": "This method missed its check: for six elements, differences between mean shifts were 0.32 V off, where 0.25 was allowed and predicting no change gives 0.44. That supports a large change's direction, and not its size. The other quantities are unchecked. No measured shift was compared for B. No measured shift was compared for U.", "limits": "There is no silicon channel, gate metal or fixed charge, and the layer was put at the interface by hand. The potentials have no explicit long-range electrostatics. PET-MAD's energies favour large dipoles more than r²SCAN's do, so it probably exaggerates differences between layers. The slab's free faces can set its gap. The melt's height is fixed by an assumed volume for each oxide, which the added thickness mostly repeats.", "note": "This is one small glass. Its step scatters from glass to glass by 0.6 to 1.2 V, depending on the layer, so only the mean of many is a prediction. A state's shares are as the DFT code divides it among the atoms, and another division would give other shares.", "zero_of_the_shifts": "The blank only adds HfO₂ to HfO₂, which should shift nothing, yet its vacuum step lies 0.26 ± 0.05 V from that of the stack with no layer, for an unknown cause. So the zero of these shifts is unsure by about that much, and those from the blank were mostly more negative than the measured ones.", "threshold_shift_of_all_cells_V": {"mean": -0.336, "standard_error": 0.064, "cells": 117, "mean_from_the_stack_with_no_layer": -0.076}, "r2SCAN": {"vacuum_step_hafnia_less_silica_eV": -2.32, "slab_gap_eV": 0.853, "highest_filled_state_shares": {"O": 0.9, "Si": 0.01, "Hf": 0.02, "U": 0.06, "B": 0.01}, "lowest_empty_state_shares": {"O": 0.13, "Si": 0.0, "Hf": 0.01, "U": 0.86, "B": 0.0}, "threshold_shift_V": 0.702, "largest_force_left_eV_per_angstrom": 0.108, "dopants": {"B": {"effective_coordination_number": 2.99, "oxygen_bond_angstrom": 1.369, "share_of_its_oxygens_on_Si": 0.67, "share_of_its_oxygens_on_Hf": 0.17}, "U": {"effective_coordination_number": 4.83, "oxygen_bond_angstrom": 2.028, "share_of_its_oxygens_on_Si": 0.29, "share_of_its_oxygens_on_Hf": 0.55}}, "Si_O_Si_bridges": 40, "oxygens_on_one_Si": 16, "O_O_bonds": 0}, "structure_from_the_learned_potentials": {"cell_angstrom": [10.5, 10.5, 30.0], "elements": "O O O O O O Si Si O Si Si O Si Si O O O Si O O O O O Si O Si O O O O O O Si O O Si Si Si O Si O O O O Si O O O Si O O Si Si Si O Si O O O Si O Si O O O Si O O O Si O O O Hf O Hf O O Hf O O O O O Hf Hf O O O O O O Hf O Hf O O O O Hf O O O O O O Hf Hf Hf Hf O O Hf O O O Hf Hf O O O Hf O O O Hf Hf Hf O Hf O O O Hf Hf O O Hf O O O O O Hf O O O O O O U O O O U O O O O U O O B B O O O U U O O O U", "tags": "01001011010111000000111110000110010111011001010100001110001000111111111121122112221212221211211211112221111212112222212221212222212112111211211111111111111111111111111111111", "positions_angstrom": [[6.141, 8.973, 7.297], [6.875, 4.981, 12.621], [9.391, 1.949, 9.056], [10.166, 5.298, 6.25], [2.913, 7.319, 11.669], [6.963, 2.756, 8.409], [8.354, 3.199, 9.183], [1.744, 0.541, 13.982], [1.742, 6.793, 5.478], [4.476, 7.035, 11.537], [8.683, 5.002, 6.857], [9.07, 0.429, 11.183], [7.877, 4.999, 11.368], [1.69, 6.782, 17.532], [5.403, 3.307, 6.451], [3.148, 7.397, 7.655], [1.824, 9.548, 7.98], [3.17, 6.574, 6.251], [3.683, 3.306, 8.429], [4.172, 9.455, 9.046], [5.253, 7.122, 12.916], [6.978, 9.692, 17.688], [1.009, 7.642, 9.759], [3.558, 2.643, 9.902], [5.265, 7.501, 10.185], [0.199, 6.823, 6.001], [8.494, 9.266, 6.573], [4.538, 7.1, 5.522], [6.724, 8.22, 5.001], [2.938, 1.169, 9.715], [4.924, 2.492, 10.729], [7.877, 6.436, 6.635], [0.592, 8.653, 8.567], [2.543, 3.454, 10.941], [10.077, 9.801, 9.05], [9.044, 0.42, 9.572], [1.582, 8.121, 11.194], [8.088, 8.53, 14.44], [7.638, 0.006, 8.811], [6.427, 6.198, 13.619], [2.59, 8.137, 17.595], [3.407, 5.007, 6.502], [8.854, 4.558, 8.43], [0.422, 7.832, 12.275], [5.357, 8.448, 5.94], [5.934, 5.602, 15.003], [4.016, 9.436, 6.282], [4.506, 10.213, 11.485], [8.147, 7.855, 5.791], [7.968, 3.675, 6.171], [6.979, 1.038, 6.463], [7.304, 10.127, 7.284], [3.44, 10.239, 10.29], [5.597, 5.939, 9.791], [8.624, 9.62, 13.388], [4.506, 4.257, 7.418], [0.11, 7.644, 7.403], [5.345, 5.358, 8.331], [7.712, 7.169, 13.663], [3.329, 9.028, 7.73], [9.567, 7.525, 5.023], [6.842, 2.643, 6.799], [8.213, 3.532, 10.763], [0.446, 0.371, 13.06], [0.712, 6.892, 16.249], [9.345, 0.44, 12.792], [4.528, 5.421, 10.989], [9.334, 8.11, 15.445], [7.133, 5.737, 10.13], [10.401, 6.32, 12.63], [2.061, 9.629, 10.936], [2.206, 9.569, 14.561], [10.351, 3.629, 24.997], [10.106, 4.093, 19.324], [10.22, 5.341, 21.309], [10.349, 10.319, 23.471], [5.099, 9.201, 23.184], [3.065, 7.798, 20.526], [5.038, 6.802, 20.843], [5.099, 6.479, 22.985], [5.1, 3.95, 23.175], [6.847, 3.63, 24.994], [8.921, 1.803, 13.565], [8.599, 9.204, 23.179], [5.145, 1.519, 20.912], [6.849, 5.068, 23.465], [10.352, 6.435, 24.937], [10.347, 1.186, 24.948], [3.235, 2.563, 20.933], [1.598, 9.2, 23.18], [6.709, 8.931, 15.187], [3.417, 0.022, 21.295], [1.598, 7.727, 24.568], [1.678, 10.308, 19.392], [1.532, 6.487, 20.881], [8.6, 3.954, 23.183], [0.779, 6.962, 18.898], [2.531, 5.397, 17.505], [7.899, 0.85, 15.479], [3.638, 9.415, 19.252], [5.107, 1.228, 22.988], [8.599, 6.482, 22.982], [3.346, 8.875, 24.999], [6.898, 0.121, 21.361], [6.83, 5.361, 21.262], [5.23, 0.182, 19.458], [2.021, 9.865, 16.496], [1.599, 2.48, 24.573], [8.522, 6.678, 20.885], [5.098, 7.728, 24.571], [6.869, 2.615, 21.061], [3.733, 10.294, 17.322], [10.351, 5.066, 23.465], [3.35, 6.433, 24.941], [1.604, 6.477, 22.983], [10.347, 8.877, 24.996], [3.349, 10.314, 23.47], [5.854, 3.809, 15.867], [6.848, 6.436, 24.94], [6.85, 8.878, 24.997], [8.6, 1.234, 22.988], [1.636, 1.204, 20.907], [1.601, 3.947, 23.179], [8.52, 2.842, 19.246], [3.35, 3.627, 24.996], [3.35, 5.065, 23.466], [8.598, 7.732, 24.567], [5.101, 2.482, 24.57], [3.352, 1.185, 24.94], [6.884, 4.106, 19.469], [1.595, 1.227, 22.99], [0.09, 2.523, 20.586], [3.726, 3.436, 16.03], [6.849, 10.32, 23.472], [6.877, 9.36, 19.702], [10.394, 0.112, 21.367], [3.388, 5.404, 21.351], [8.6, 2.481, 24.574], [5.105, 2.908, 19.303], [8.56, 5.39, 19.32], [6.854, 1.187, 24.948], [4.507, 3.478, 13.365], [0.153, 9.617, 17.459], [8.652, 1.511, 20.842], [1.036, 5.275, 12.135], [1.526, 1.202, 15.529], [9.162, 5.88, 11.725], [6.678, 1.25, 12.397], [2.38, 2.692, 18.287], [1.577, 4.72, 19.79], [10.295, 9.127, 19.316], [5.031, 5.427, 19.384], [0.121, 3.813, 17.357], [7.266, 3.011, 14.778], [4.912, 1.458, 12.646], [1.366, 3.668, 14.446], [10.393, 7.938, 21.025], [8.542, 8.045, 19.269], [2.836, 1.388, 13.109], [1.807, 3.437, 16.293], [6.842, 7.873, 21.166], [3.048, 5.63, 14.038], [8.033, 1.898, 14.621], [10.233, 7.097, 15.301], [8.686, 0.06, 19.472], [5.75, 1.87, 16.895], [5.224, 8.154, 19.288], [2.818, 4.449, 12.697], [3.441, 4.05, 19.355], [10.229, 6.248, 14.23], [4.982, 0.637, 14.611], [6.646, 4.341, 17.53], [6.044, 0.101, 16.244]]}, "structure_after_r2SCAN": {"cell_angstrom": [10.5, 10.5, 30.0], "elements": "O O O O O O Si Si O Si Si O Si Si O O O Si O O O O O Si O Si O O O O O O Si O O Si Si Si O Si O O O O Si O O O Si O O Si Si Si O Si O O O Si O Si O O O Si O O O Si O O O Hf O Hf O O Hf O O O O O Hf Hf O O O O O O Hf O Hf O O O O Hf O O O O O O Hf Hf Hf Hf O O Hf O O O Hf Hf O O O Hf O O O Hf Hf Hf O Hf O O O Hf Hf O O Hf O O O O O Hf O O O O O O U O O O U O O O O U O O B B O O O U U O O O U", "tags": "01001011010111000000111110000110010111011001010100001110001000111111111121122112221212221211211211112221111212112222212221212222212112111211211111111111111111111111111111111", "positions_angstrom": [[6.141, 8.973, 7.297], [6.95, 5.081, 12.608], [9.391, 1.949, 9.056], [10.166, 5.298, 6.25], [3.003, 7.425, 11.643], [6.963, 2.756, 8.409], [8.355, 3.2, 9.178], [1.846, 0.649, 13.975], [1.742, 6.793, 5.478], [4.555, 7.111, 11.514], [8.683, 5.002, 6.857], [9.142, 0.444, 11.173], [7.947, 5.037, 11.35], [1.855, 6.927, 17.528], [5.403, 3.307, 6.451], [3.148, 7.397, 7.655], [1.824, 9.548, 7.98], [3.17, 6.574, 6.251], [3.683, 3.306, 8.429], [4.172, 9.455, 9.046], [5.384, 7.258, 12.863], [7.185, 9.902, 17.72], [1.038, 7.655, 9.767], [3.58, 2.644, 9.891], [5.316, 7.528, 10.132], [0.199, 6.823, 6.001], [8.494, 9.266, 6.573], [4.538, 7.1, 5.522], [6.724, 8.22, 5.001], [2.967, 1.178, 9.695], [4.953, 2.504, 10.73], [7.877, 6.436, 6.635], [0.592, 8.653, 8.567], [2.573, 3.464, 10.906], [10.077, 9.801, 9.05], [9.053, 0.42, 9.561], [1.625, 8.155, 11.187], [8.259, 8.585, 14.438], [7.638, 0.006, 8.811], [6.531, 6.32, 13.583], [2.762, 8.276, 17.595], [3.407, 5.007, 6.502], [8.854, 4.558, 8.43], [0.495, 7.835, 12.294], [5.357, 8.448, 5.94], [6.031, 5.74, 14.974], [4.016, 9.436, 6.282], [4.504, 10.231, 11.48], [8.147, 7.855, 5.791], [7.968, 3.675, 6.171], [6.979, 1.038, 6.463], [7.304, 10.127, 7.284], [3.439, 10.251, 10.275], [5.655, 5.966, 9.773], [8.754, 9.7, 13.404], [4.506, 4.257, 7.418], [0.11, 7.644, 7.403], [5.345, 5.358, 8.331], [7.855, 7.248, 13.639], [3.329, 9.028, 7.73], [9.567, 7.525, 5.023], [6.842, 2.643, 6.799], [8.197, 3.549, 10.755], [0.535, 0.462, 13.086], [0.922, 6.986, 16.217], [9.437, 0.513, 12.766], [4.605, 5.473, 11.021], [9.535, 8.168, 15.406], [7.197, 5.794, 10.124], [10.518, 6.306, 12.638], [2.05, 9.68, 10.928], [2.346, 9.689, 14.56], [10.52, 3.834, 25.001], [10.274, 4.287, 19.335], [10.385, 5.536, 21.31], [10.518, 10.524, 23.475], [5.268, 9.406, 23.188], [3.236, 7.97, 20.534], [5.225, 6.982, 20.847], [5.267, 6.684, 22.989], [5.269, 4.154, 23.179], [7.016, 3.835, 24.998], [9.01, 1.908, 13.48], [8.768, 9.409, 23.182], [5.309, 1.697, 20.911], [7.018, 5.273, 23.469], [10.52, 6.64, 24.94], [10.516, 1.391, 24.952], [3.403, 2.761, 20.949], [1.767, 9.404, 23.184], [6.922, 8.977, 15.252], [3.571, 0.222, 21.297], [1.767, 7.932, 24.572], [1.827, 10.478, 19.403], [1.712, 6.676, 20.888], [8.769, 4.159, 23.186], [0.943, 7.118, 18.898], [2.718, 5.546, 17.551], [8.015, 0.989, 15.425], [3.798, 9.584, 19.24], [5.276, 1.433, 22.991], [8.768, 6.686, 22.986], [3.515, 9.08, 25.002], [7.07, 0.322, 21.356], [6.986, 5.554, 21.259], [5.378, 0.361, 19.461], [2.172, 9.992, 16.481], [1.768, 2.685, 24.577], [8.678, 6.856, 20.891], [5.267, 7.933, 24.575], [7.023, 2.807, 21.031], [3.857, 10.46, 17.334], [10.52, 5.271, 23.469], [3.518, 6.638, 24.944], [1.772, 6.681, 22.986], [10.516, 9.081, 24.999], [3.518, 10.518, 23.474], [6.016, 3.935, 15.815], [7.017, 6.641, 24.943], [7.018, 9.082, 25.001], [8.769, 1.439, 22.991], [1.797, 1.395, 20.916], [1.77, 4.152, 23.182], [8.698, 3.03, 19.244], [3.519, 3.832, 24.999], [3.519, 5.27, 23.469], [8.767, 7.936, 24.571], [5.27, 2.687, 24.573], [3.52, 1.39, 24.944], [7.054, 4.287, 19.416], [1.764, 1.432, 22.994], [0.254, 2.71, 20.6], [3.882, 3.624, 16.077], [7.018, 10.524, 23.476], [7.04, 9.557, 19.689], [10.567, 0.292, 21.362], [3.572, 5.578, 21.35], [8.768, 2.686, 24.578], [5.249, 3.082, 19.287], [8.718, 5.578, 19.317], [7.022, 1.392, 24.951], [4.68, 3.467, 13.386], [0.304, 9.725, 17.481], [8.813, 1.71, 20.843], [1.208, 5.317, 12.177], [1.656, 1.32, 15.534], [9.288, 5.828, 11.732], [6.791, 1.16, 12.41], [2.535, 2.849, 18.303], [1.749, 4.897, 19.83], [10.469, 9.314, 19.347], [5.191, 5.607, 19.376], [0.293, 4.029, 17.392], [7.482, 3.197, 14.756], [5.03, 1.447, 12.618], [1.53, 3.76, 14.492], [10.575, 8.125, 21.042], [8.733, 8.232, 19.293], [2.919, 1.506, 13.104], [1.964, 3.56, 16.312], [7.015, 8.066, 21.168], [3.277, 5.664, 13.909], [8.168, 2.041, 14.56], [10.414, 7.141, 15.274], [8.877, 0.249, 19.482], [5.913, 2.003, 16.789], [5.391, 8.336, 19.296], [2.978, 4.41, 12.656], [3.607, 4.232, 19.37], [10.369, 6.242, 14.25], [5.13, 0.618, 14.58], [6.777, 4.492, 17.5], [6.213, 0.193, 16.212]]}, "run_times": ["melt and quench of 2 cells with the learned potential PET-MAD, 64 runs (173 atoms): 2,401 to 6,276 s each on 4 vCPUs (AMD EPYC, Intel Xeon).", "r²SCAN relaxation, 126 runs (173 atoms): 574 to 7,458 s each on 16 vCPUs (AMD EPYC, Intel Xeon).", "HSE06 single point, 4 runs (173 atoms): 693 to 2,666 s each on 16 vCPUs (AMD EPYC, Intel Xeon)."]}